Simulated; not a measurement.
{"formula": "Eu2H2IBr", "space_group": "P4mm", "property": "relaxed structure and formation energy", "method": {"name": "r²SCAN+rVV10", "program": "dft"}, "notes": ["A learned potential took the relaxation's first steps, and DFT finished it. No distortion of lower symmetry was looked for, except any that an order of spins or orbitals brings, so the crystal may be unstable against one.", "The values with spin–orbit coupling rest on a further run, with no atom moved and the spins started along c. All the others leave it out.", "The hull is built from a list of measured and predicted phases of these elements, in the same method. Most of those were relaxed by a learned potential and then loosely by DFT, which in a few left the potential's cell as it was.", "The formation energy leaves out zero-point energy, which matters with so much hydrogen.", "A label such as Eu1 counts that element's sites, in the structure's order.", "Our list of phases has no other structure of this formula, so none was compared.", "r²SCAN can make the volume of a compound of divalent Eu 5% too small.", "With spin–orbit coupling a gap in r²SCAN+rVV10 is usually too narrow, so it needn't be nearer the real one than the gap without.", "r²SCAN+rVV10 can choose the wrong magnetic order, or give one to a crystal that really has none."], "structure": {"cell": {"a": 4.161, "c": 7.729}, "sites": [["Eu", "1a", 0, 0, 0], ["Eu", "1b", 0.5, 0.5, 0.332], ["H", "2c", 0.5, 0, 0.1758], ["I", "1a", 0, 0, 0.536], ["Br", "1b", 0.5, 0.5, 0.8643]], "relaxed_in": "r²SCAN+rVV10", "before_relaxation": {"source": "a calculated one, made by putting other elements into a structure from the Materials Project or the Crystallography Open Database and relaxing it with the learned potential PET-OMat", "space_group": "P4mm", "cell": {"a": 4.12, "c": 8.555}, "sites": [["Eu", "1a", 0, 0, 0], ["Eu", "1b", 0.5, 0.5, 0.3033], ["H", "2c", 0.5, 0, 0.1564], ["I", "1a", 0, 0, 0.4984], ["Br", "1b", 0.5, 0.5, 0.8588]]}}, "values": {"formation_energy_eV_per_atom": -1.464, "energy_above_hull_meV_per_atom": 5, "cohesive_energy_eV_per_atom": 3.53, "band_gap_eV": 0.74, "gap_is_direct": false, "least_direct_gap_eV": 0.77, "density_g_per_cm3": 6.36, "volume_Å3_per_atom": 22.31, "magnetic_order": "ferromagnetic", "kind_of_order_is_decided_in_this_method": true, "net_moment_μB_per_formula_unit": 14.0, "formation_energy_with_spin_orbit_eV_per_atom": -1.455, "band_gap_with_spin_orbit_eV": 0.5, "dimensions_of_bonding": 3, "is_polar": true, "nearest_neighbours_Å": {"Eu–H": 2.41, "Eu–Br": 3.12, "Eu–I": 3.34}, "neighbours": {"Eu1": "4 H at 2.49 Å, 4 Br at 3.12 Å and 1 I at 3.59 Å [1 more I at 4.14 Å]", "Eu2": "4 H at 2.41 Å and 4 I at 3.34 Å [EuH₄I₄ square antiprism]", "H": "4 Eu (2 at 2.41 and 2 at 2.49 Å)", "I": "5 Eu (4 at 3.34 and 1 at 3.59 Å)", "Br": "4 Eu at 3.12 Å"}, "shortest_distances_of_other_pairs_Å": {"Eu–Eu": 3.9}, "lowest_mixture_of_other_formulas": [{"formula": "EuHBr", "space_group": "P4/nmm", "share_of_atoms": 0.5, "formation_energy_eV_per_atom": -1.59, "structure_is_by_analogy": true}, {"formula": "EuHI", "space_group": "P4/nmm", "share_of_atoms": 0.5, "formation_energy_eV_per_atom": -1.347, "structure_is_by_analogy": true}], "energy_above_that_mixture_meV_per_atom": 5}, "notes_on_the_results": {"notes": ["Through its 4 H, 1 I and 4 Br, Eu1 shares faces with 4 Eu, edges with 4 Eu, and corners with 8 Eu. Through its 4 H and 4 I, Eu2 shares faces with 4 Eu, edges with 4 Eu, and corners with 8 Eu.", "The crystal's strongest bonds, judged by their lengths, formed layers before its relaxation, and now form a three-dimensional network. A bond that joins them, Eu–I, has shortened from 4.29 to 3.59 Å.", "The formation energy is relative to distorted bcc Eu (antiferromagnetic in r²SCAN+rVV10), H₂ molecules, solid I₂ and solid Br₂.", "The band gap is indirect, from a point near k = (0.26, 0.11, 0) to Z. Both edges of the gap belong to the majority spin. The least direct gap within one spin lies at Z. r²SCAN puts europium's filled 4f states too high, so the real gap may be much wider than r²SCAN's. Here k is in the reciprocal axes of the conventional cell."], "on_the_method": {"known_error": "On compounds with a large volume per atom in our tests, it missed measured formation enthalpies by 0.06 eV per atom and volumes by 1.7% on average. Its competing phases and elements may have used any of our builds. Put on one zero, their energies agreed within 0.13 meV per atom in nine of ten, but about one magnetic run in fifty ended in another state."}}, "run_times": {"relaxation_and_ground_state": ["r²SCAN+rVV10 single point, 12 runs (spin-polarised): from 15 s (6 atoms, 128 k-points, light settings) to 49 s (6 atoms, 512 k-points) on 4 vCPUs (Intel Xeon), summing to 5.1 min.", "r²SCAN+rVV10 single point, 9 runs (spin-polarised): from 5 s (12 atoms, 196 k-points, light settings) to 52 s (24 atoms, 128 k-points) on 16 vCPUs, summing to 2.6 min.", "r²SCAN+rVV10 relaxation, 2 runs (6 atoms, 128 k-points, spin-polarised): 26 s (2 steps) and 64 s (7 steps) on 4 vCPUs (Intel Xeon).", "r²SCAN+rVV10 single point with band energies (6 atoms, 512 k-points, bands at 109 k-points, spin-polarised): 11 s on 16 vCPUs (AMD EPYC).", "r²SCAN+rVV10 single point with band energies, 3 runs (6 atoms, spin-polarised): from 19 s (100 k-points, bands at 15 k-points) to 43 s (512 k-points, bands at 6 k-points) on 4 vCPUs (Intel Xeon), summing to 1.7 min.", "r²SCAN+rVV10+SOC single point with band energies (6 atoms, 100 k-points, bands at 15 k-points): 38 s on 4 vCPUs (Intel Xeon).", "r²SCAN+rVV10+SOC single point with band energies (6 atoms, 100 k-points, with a search for the band edges over many further k-points): 11 s on 16 vCPUs (Intel Xeon).", "Together these used 83 vCPU-minutes."]}}